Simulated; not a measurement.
{"formula": "Ba2Cu2HfS5", "space_group": "C2/m", "property": "Seebeck coefficient against doping and temperature", "of": {"carriers": "holes"}, "method": {"name": "Boltzmann equation at a constant relaxation time, on HSE06's bands with spin–orbit coupling, as our own script fitted them to its levels and r²SCAN's", "program": "The DFT code and BoltzTraP2 26.3.1", "known_error": "In our tests on 16 doped crystals with gaps under 1 eV in r²SCAN, it missed 66 measured coefficients by 20 μV/K in the median, and nine in ten by under 70."}, "notes": ["BoltzTraP2 interpolated the bands from 217 k-points that symmetry leaves distinct, and misses further points near the edges by about 1 meV.", "Each mass is that of one parabolic band with as many holes and the same conductivity or Seebeck coefficient. Those are of the holes alone, and count the undoped crystal's own among them.", "The values without an axis are for grains of all orientations side by side. In so low a symmetry the axes are the conductivity's principal ones, which are found anew at each doping and temperature.", "While one sign of carrier conducts, the coefficient depends on how the relaxation time changes with energy, and not on its length. The second set of values has scattering in proportion to the density of states, which in doped crystals missed measurements by more, nearly always falling short, and sometimes had the wrong sign.", "Doping only moves the Fermi level in the static crystal's bands, which is crude at 10²¹ per cm³. Phonon drag and polarons are left out, and whether the crystal can be so doped or so heated isn't calculated.", "The remaining notes are on the crystal's structure and ground state.", "r²SCAN puts Cu's and Ag's filled d levels too high, so such a compound's gap is typically 0.6 to 1.1 eV too narrow, and can close."], "caution": "Some of these results are doubtful; see the notes after them.", "values": {"net_doping_per_cm3": [1e+18, 1e+19, 1e+20, 1e+21], "seebeck_coefficient_microvolt_per_K": {"300 K": [461, 268, 119, 60], "600 K": [600, 404, 228, 102], "900 K": [631, 484, 295, 134]}, "seebeck_coefficient_with_scattering_by_density_of_states_microvolt_per_K": {"300 K": [393, 201, 40, 20], "600 K": [494, 298, 118, 37], "900 K": [493, 370, 183, 58]}, "seebeck_coefficient_by_axis_microvolt_per_K": {"best conducting": {"300 K": [448, 254, 97, 64], "600 K": [576, 380, 207, 103], "900 K": [589, 474, 289, 129]}, "second": {"300 K": [483, 293, 164, 64], "600 K": [649, 452, 268, 111], "900 K": [689, 510, 315, 147]}, "third": {"300 K": [477, 282, 114, 36], "600 K": [579, 382, 200, 71], "900 K": [618, 452, 261, 106]}}, "conductivity_over_relaxation_time_1e18_per_ohm_m_s": {"300 K": [0.039, 0.38, 3.2, 23], "600 K": [0.03, 0.3, 2.7, 21], "900 K": [0.026, 0.24, 2.3, 19]}, "conductivity_over_relaxation_time_by_axis_1e18_per_ohm_m_s": {"best conducting": {"300 K": [0.069, 0.67, 5.0, 33], "600 K": [0.045, 0.44, 3.8, 29], "900 K": [0.036, 0.34, 3.2, 26]}, "second": {"300 K": [0.026, 0.26, 2.7, 26], "600 K": [0.028, 0.29, 2.9, 26], "900 K": [0.029, 0.28, 2.8, 25]}, "third": {"300 K": [0.021, 0.21, 1.8, 8.9], "600 K": [0.016, 0.16, 1.4, 7.9], "900 K": [0.012, 0.11, 1.1, 6.9]}}, "undoped_seebeck_coefficient_microvolt_per_K": {"600 K": -238, "900 K": -194}, "undoped_seebeck_coefficient_with_scattering_by_density_of_states_microvolt_per_K": {"600 K": -391, "900 K": -356}, "undoped_seebeck_coefficient_by_axis_microvolt_per_K": {"best conducting": {"600 K": -434, "900 K": -383}, "second": {"600 K": 31, "900 K": 182}, "third": {"600 K": 260, "900 K": 155}}, "undoped_conductivity_over_relaxation_time_1e18_per_ohm_m_s": {"600 K": 0.00015, "900 K": 0.0091}, "undoped_conductivity_over_relaxation_time_by_axis_1e18_per_ohm_m_s": {"best conducting": {"600 K": 0.00028, "900 K": 0.018}, "second": {"600 K": 0.00011, "900 K": 0.0063}, "third": {"600 K": 5.4e-05, "900 K": 0.003}}, "undoped_carriers_of_each_sign_per_cm3": {"600 K": 1900000000000000.0, "900 K": 1.3e+17}, "fermi_level_below_the_valence_band_top_eV": {"300 K": [-0.07, -0.01, 0.08, 0.25], "600 K": [-0.22, -0.1, 0.04, 0.23], "900 K": [-0.4, -0.22, -0.03, 0.2]}, "conductivity_mass_in_electron_masses": {"300 K": [0.73, 0.74, 0.89, 1.2], "600 K": [0.94, 0.95, 1.0, 1.3], "900 K": [1.2, 1.2, 1.2, 1.5]}, "seebeck_mass_in_electron_masses": {"300 K": [0.78, 0.79, 0.96, 2.0], "600 K": [1.1, 1.2, 1.3, 1.8], "900 K": [1.4, 1.4, 1.5, 1.7]}, "highest_power_factor_over_relaxation_time_1e10_W_per_m_K2_s": {"300 K": 8.5, "600 K": 23, "900 K": 35}, "doping_at_that_power_factor_per_cm3": {"300 K": 8e+20, "600 K": 7e+20, "900 K": 8e+20}, "seebeck_coefficient_at_that_power_factor_microvolt_per_K": {"300 K": 68, "600 K": 120, "900 K": 152}, "with_a_coefficient_of_at_least_100_microvolt_per_K": {"highest_power_factor_over_relaxation_time_1e10_W_per_m_K2_s": {"300 K": 5.7}, "doping_at_that_power_factor_per_cm3": {"300 K": 2e+20}, "seebeck_coefficient_at_that_power_factor_microvolt_per_K": {"300 K": 100}}, "gap_of_these_bands_eV": 1.07}, "structure": {"cell": {"a": 13.672, "b": 3.939, "c": 9.189, "beta": 116.07}, "sites": [["Ba", "4i", 0.1782, 0, 0.702], ["Cu", "4i", 0.4488, 0, 0.7079], ["Hf", "2a", 0, 0, 0], ["S", "2d", 0, 0.5, 0.5], ["S", "4i", 0.1417, 0, 0.2961], ["S", "4i", 0.3918, 0, 0.0536]], "relaxed_in": "r²SCAN", "starting_structure": "a calculated one, made by putting other elements into a structure from the Materials Project or the Crystallography Open Database and relaxing it with the learned potential PET-OMat"}, "ground_state": {"method": "r²SCAN", "program": "dft", "energy_above_hull_meV_per_atom": 0, "magnetic_order": "none"}, "notes_on_the_results": {"notes": ["The bands are r²SCAN's, corrected by a fit to HSE06's own levels at 41 k-points. Near the edges the fit misses a point that is left out of it by about 7 meV, on average.", "The bands have a gap of 1.07 eV, against a gap of 0.41 eV in r²SCAN with spin–orbit coupling.", "Within 0.3 eV of their top, the valence bands have maxima at Γ (one valley) and at Γ (one valley, 0.11 eV lower). Near the valence band's top the fit misses one of HSE06's own levels by 25 meV, so a valley there may be only the fit's, and the holes' masses and coefficients may be well off.", "The undoped crystal's own electrons and holes change the coefficient by 10 μV/K or more up to 10¹⁸ per cm³ at 900 K, and the second set's often at heavier doping and lower temperature too. Those values hang on the gap, and on giving electrons and holes the same relaxation time.", "The undoped values hang on the gap, and the coefficient above all on the assumption that electrons and holes have the same relaxation time. At 600 K they hold only for a perfect crystal, since a real one's defects can outnumber so few carriers. At 300 K the gap is too wide for the sums to give them.", "The highest power factor is sought among the dopings of 10¹⁷ to 10²¹ per cm³ that give the coefficient the carriers' own sign, and leave the Fermi level within 0.5 eV of the gap. At 300 K its coefficient is under 100 μV/K in size, so the carriers' own conduction of heat would leave a poor thermoelectric."]}, "run_times": {"this_property": ["r²SCAN+SOC single point with band energies, 6 runs (10 atoms, 108 k-points): from 11 s (bands at 19 k-points) to 44 s (bands at 117 k-points) on 16 vCPUs, summing to 2.6 min.", "Gaussian-process model of a hybrid's correction to the bands, 3 runs: 2 s each on 4 vCPUs (AMD EPYC), summing to 6 s.", "HSE06+SOC single point with band energies, 2 runs (10 atoms, 24 k-points, light settings): 83 s (bands at 12 k-points) and 91 s (bands at 18 k-points) on 16 vCPUs (AMD EPYC).", "BoltzTraP2, band interpolation and Boltzmann transport (10 atoms, 6 bands, 217 irreducible k-points): 5 s on 4 vCPUs (AMD EPYC).", "BoltzTraP2, band interpolation and search for valleys (10 atoms, 6 bands, 217 irreducible k-points): 4 s on 4 vCPUs (AMD EPYC).", "Together these used 89 vCPU-minutes."]}}